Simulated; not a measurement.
{"formula": "Sr2RhSn2", "space_group": "C2/m", "property": "optical response and colour of a metal", "method": {"name": "r²SCAN", "program": "dft", "known_error": "In our tests on 21 metals, its reflectance near 633 nm missed the measured one by 4 percentage points in the median, but by 19 to 28 in copper, TiN and AuAl₂, and in an earlier test by 38 in VN."}, "notes": ["The spectrum is that of independent particles, without local fields or spin–orbit coupling. The free electrons' damping isn't calculated, but taken as 0.1 eV. The transitions between bands are smeared by 0.1 eV, and their lifetimes, which would smooth peaks and dips, are left out.", "A reflectance is a flat surface's at normal incidence, and the colour is that of its mirror reflection in daylight. They and ε are means over polarisations. The film is free-standing and has that mean ε, and the sunlight is AM1.5G. The sphere is far smaller than the wavelength, and a value for a range is a mean over photon energy.", "The lowest plasmon is taken as the first energy at which ε₁ rises through zero with an ε₂ under 2, or under 5 if that zero is sharp. The strongest peak of energy loss can lie far higher. Over 8 eV ε₁ often grazes zero, so the plasmon can be many eV wide, and another zero could have counted. Its energy hasn't been tested against measurement."], "structure": {"cell": {"a": 11.698, "b": 4.762, "c": 11.553, "beta": 116.82}, "sites": [["Sr", "4i", 0.0087, 0, 0.1669], ["Sr", "4i", 0.1864, 0, 0.6096], ["Rh", "4i", 0.2833, 0, 0.1551], ["Sn", "4i", 0.3172, 0, 0.9375], ["Sn", "4i", 0.4908, 0, 0.6255]], "relaxed_in": "r²SCAN", "starting_structure": "a calculated one from the Alexandria database"}, "values": {"unscreened_plasma_energy_of_free_electrons_eV": 2.66, "least_unscreened_plasma_energy_over_polarisations_eV": 1.6, "polarisation_of_plasmon_and_onset": "in the direction in which the crystal conducts best", "lowest_plasmon_eV": 11.55, "interband_onset_eV": null, "reflectance_percent": {"450 nm": 44, "550 nm": 46, "633 nm": 46, "650 nm": 47}, "permittivity_at_633_nm": {"ε1": 1.1, "ε2": 14}, "interband_ε2": {"0.5 eV": 43, "0.75 eV": 29, "1 eV": 18, "1.25 eV": 18, "1.5 eV": 14, "2 eV": 14, "3 eV": 6.8, "5 eV": 5.1}, "colour_CIELAB": {"L*": 73, "a*": 0, "b*": 3, "C*": 3}, "sunlight_absorbed_by_an_opaque_piece_percent": 50, "daylight_through_a_10_nm_film_percent": 35, "width_of_hyperbolic_range_eV": 0.0, "absorption_of_a_small_sphere_in_water_um2_per_um3": {"400 to 700 nm": 24, "700 to 1350 nm": 8.0}, "mean_interband_ε2_from_800_to_2500_nm": 23}, "ground_state": {"method": "r²SCAN", "program": "dft", "energy_above_hull_meV_per_atom": 37, "magnetic_order": "none"}, "notes_on_the_results": {"notes": ["The free electrons' plasma energy is 2.66 eV (3.7 along b, 2.2 nearly perpendicular to the ab plane and 1.6 at 5° from a). The plasmon is given for light polarised in the direction in which the crystal conducts best. That polarisation's ε₁ first rises through zero at 2.27 eV, but with an ε₂ of 8.7 that is too damped to count as a plasmon. The lowest zero that is sharp, or has little loss, is the plasmon at 11.55 eV.", "For light polarised in the direction in which the crystal conducts best, the ε₂ of the transitions between bands is already over 1 at 0.3 eV, the lowest energy that is looked at, so no onset is given. A clear window, in which it stays under 1 just above the plasmon, is looked for only where the plasmon lies under 5 eV.", "At 633 nm, by axis, ε is −1.5 + 17i perpendicular to the ab plane, −1.2 + 8.9i along b and 6.1 + 15i along a. Depending on the polarisation, the reflectance runs from 43 to 52%, a contrast of 9 points.", "The absorption of a small sphere of it in water has no strong, clear peak between 0.5 and 5 eV, but rises to 71 μm² per μm³ by 5 eV. The sphere's plasmon needs ε₁ near −3.5 and a small ε₂.", "From 0.3 eV, the lowest energy that is looked at, to 6.62 eV, ε₁ is negative for one polarisation and positive for another. But to count as hyperbolic it has to be larger in size than ε₂ in both, and no such range is 0.05 eV wide. Within that stretch it comes nearest at 1.16 eV, where ε is −13 + 13i along b and 13 + 17i at 23° from c."]}, "run_times": {"this_property": ["r²SCAN single point with independent-particle optics (10 atoms, 240 k-points, 175 bands, k·p interpolation between the k-points): 71 s on 16 vCPUs (AMD EPYC)."]}}